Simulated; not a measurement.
{"formula": "La3AgGeTe7", "space_group": "P6_3", "property": "electric field gradients and quadrupole couplings", "method": {"name": "r²SCAN+rVV10", "program": "dft", "known_error": "In our tests on 74 crystals, 83 quadrupole couplings of various elements lay typically 10% from the measured ones, and within 25% four times in five, though small ones can be far off."}, "notes": ["The gradients are for atoms at rest. Vzz is the tensor's principal value of largest size. A coupling is the size of eQVzz/h, for the isotope's tabulated quadrupole moment Q (Stone, IAEA, INDC(NDS)-0833, 2021). A site's number counts its element's sites in the structure's order.", "Spin–orbit coupling is left out, which can move the gradients at and beside Te. In our tests it moved some heavy elements' by next to nothing, and Bi's in Bi₂Se₃ by over half.", "The remaining notes are on the crystal's structure and ground state.", "r²SCAN+rVV10 puts Cu's and Ag's filled d levels too high, so such a compound's gap is typically 0.6 to 1.1 eV too narrow, and can close.", "With spin–orbit coupling a gap in r²SCAN+rVV10 is usually too narrow, so it needn't be nearer the real one than the gap without."], "caution": "Some of these results are doubtful; see the notes after them.", "structure": {"cell": {"a": 11.553, "c": 6.587}, "sites": [["Ag", "2a", 0, 0, 0], ["La", "6c", 0.1305, 0.3562, 0.0337], ["Ge", "2b", "1/3", "2/3", 0.621], ["Te", "2b", "1/3", "2/3", 0.2329], ["Te", "6c", 0.0987, 0.2679, 0.5202], ["Te", "6c", 0.0965, 0.5791, 0.7795]], "relaxed_in": "r²SCAN+rVV10", "starting_structure": "a guess, made by putting other elements into another crystal's structure, and relaxing or resizing it with learned potentials"}, "values": {"sites": {"Ag": {"Vzz_1e21_V_per_m2": 14.5, "asymmetry": 0.0}, "La": {"Vzz_1e21_V_per_m2": -5.09, "asymmetry": 0.89, "Vzz_axis": "at 48° to its shortest bond (to Te)", "isotope": "139La", "quadrupole_coupling_size_MHz": 25.3, "highest_NQR_line_MHz": 4.96}, "Ge": {"Vzz_1e21_V_per_m2": -1.68, "asymmetry": 0.0, "isotope": "73Ge", "quadrupole_coupling_size_MHz": 7.96, "highest_NQR_line_MHz": 1.33}, "Te1": {"Vzz_1e21_V_per_m2": 49.0, "asymmetry": 0.0}, "Te2": {"Vzz_1e21_V_per_m2": 12.1, "asymmetry": 0.49}, "Te3": {"Vzz_1e21_V_per_m2": 50.0, "asymmetry": 0.05}}}, "ground_state": {"method": "r²SCAN+rVV10", "program": "dft", "energy_above_hull_meV_per_atom": 4, "magnetic_order": "none"}, "notes_on_the_results": {"notes": ["Where the asymmetry is near 1, Vzz's sign and axis say little.", "The remaining notes are on the crystal's structure and ground state.", "The ground state's band edges weren't searched for again with spin–orbit coupling, so its gap with that may be too wide."]}, "run_times": {"this_property": ["r²SCAN+rVV10 single point with electric field gradients (24 atoms, 96 k-points): 42 s on 16 vCPUs (AMD EPYC)."]}}